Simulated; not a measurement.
{"formula": "PtIrI6Br", "space_group": "P312", "property": "band gap", "method": {"name": "HSE06, without phonons or spin–orbit coupling, but for the values that name the coupling", "program": "dft", "known_error": "In our tests on nine compounds of Pd, Pt or Ir without moments, none an oxide, fluoride or chloride, HSE06 missed the measured gap by 0.3 eV on average, either way."}, "notes": ["In our tests on eight semiconductors of Ru or Ir, HSE06's gaps were 0.3 eV wider than measured on average, and r²SCAN's were the nearer in six.", "HSE06's band edges were sought on its k-mesh, at points where the ground state's bands lie at or near their edges, and where its own levels pointed to a narrower gap. So a place that symmetry doesn't fix is usually taken from those bands, and is only rough.", "The change that spin–orbit coupling makes to the gap is from HSE06 made self-consistent with it.", "Coordinates of k are in the reciprocal axes of the conventional cell."], "values": {"band_gap_eV": 1.0, "gap_type": "indirect", "valence_top_at": "Γ", "conduction_bottom_at": "near k = (0.16, 0.16, 0.41)", "least_direct_gap_eV": 1.33, "least_direct_gap_at": "near k = (0.21, 0.18, 0.39)", "band_gap_with_spin_orbit_eV": 0.88, "least_direct_gap_with_spin_orbit_eV": 1.21}, "structure": {"cell": {"a": 6.808, "c": 8.12}, "sites": [["Pt", "1a", 0, 0, 0], ["Ir", "1c", "1/3", "2/3", 0], ["I", "6l", 0.018, 0.3356, 0.813], ["Br", "1f", "2/3", "1/3", 0.5]], "relaxed_in": "r²SCAN+rVV10", "starting_structure": "a calculated one from the Alexandria database"}, "ground_state": {"method": "r²SCAN+rVV10", "program": "dft", "energy_above_hull_meV_per_atom": 70, "band_gap_eV": 0.67, "band_gap_with_spin_orbit_eV": 0.57, "magnetic_order": "none"}, "run_times": {"this_property": ["HSE06 single point with band energies, 2 runs (9 atoms): 17 s (18 k-points, bands at 2 k-points) and 95 s (4×4×4 k-mesh, bands at 3 k-points) on 16 vCPUs (Intel Xeon).", "HSE06 single point (9 atoms, 4×4×4 k-mesh): 36 s on 16 vCPUs (Intel Xeon).", "HSE06+SOC single point with band energies (9 atoms, 18 k-points, bands at 2 k-points): 2.7 min on 32 vCPUs (Intel Xeon).", "Together these used 2.1 vCPU-hours."]}}